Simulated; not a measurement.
{"formula": "SrTiN2", "space_group": "P4/nmm", "property": "point defect", "of": {"defect": "Cr on Ti's site"}, "method": {"name": "HSE06 supercell at one k-point, with the atoms held where r²SCAN left them after a search in PBEsol, and corrected for its size", "program": "VASP 6.6.1, with our DFT code for the band gap and the permittivities, and pydefect 0.10.1 for the correction", "known_error": "Twelve levels of V to Ni in five semiconductors, none an oxide or halide, lay 0.2 eV too near the valence band on average and up to 0.75."}, "notes": ["Charges from +2 to 0 were calculated, in a supercell of 64 atoms whose images lie 10.9 Å apart. There, at one mean-value k-point, away from Γ, VASP relaxed 15 defect structures with PBEsol, and then, with r²SCAN, the best at each charge that the defect held. A relaxation stops, often at its first step in the second functional, once it is predicted to gain under 4 meV more in the first or 8 meV in the second, and that gain is counted. One that runs out of steps may have up to 50 meV left. The size correction (after Kumagai and Oba) uses a static permittivity of 19 to 28 by axis.", "Only the nearest neighbours are listed, so longer bonds may be left out.", "The remaining notes are on the crystal's structure and ground state.", "The gap in r²SCAN is typically 20 to 30% too narrow, by our tests."], "caution": "Some of these results are doubtful; see the notes after them.", "values": {"host_band_gap_eV": 1.96, "stable_charges": [1, 0], "further_charges_may_be_stable": true, "transition_levels": [{"charges": "+1/0", "above_valence_band_eV": 1.43, "below_conduction_band_eV": 0.53}]}, "structure": {"origin_choice": 2, "cell": {"a": 3.879, "c": 7.706}, "sites": [["Sr", "2c", 0.25, 0.25, 0.3382], ["Ti", "2c", 0.25, 0.25, 0.9133], ["N", "2a", 0.75, 0.25, 0], ["N", "2c", 0.25, 0.25, 0.6765]], "relaxed_in": "r²SCAN", "starting_structure": "a calculated one from the Materials Project"}, "ground_state": {"method": "r²SCAN", "program": "our DFT code", "energy_above_hull_meV_per_atom": 0, "magnetic_order": "none"}, "notes_on_the_results": {"notes": ["VASP then ran HSE06 on three of the defect's structures and on the perfect cell, with the atoms held. Those are the states that were stable in r²SCAN or might become so, with any other spin that lay lowest in PBEsol but that neither of the two could hold, and the hybrid hasn't tested any other charge. The valence-band top is the perfect cell's highest level, moved by r²SCAN's step from its k-point to the true top, and the gap of 2.0 eV is HSE06's by our DFT code.", "As the Fermi level rises through the gap, the defect's charge goes from +1 to 0. (+1/0) lies 1.43 eV above the valence-band top and 0.53 eV below the conduction-band bottom. No negative state was found to be stable in the gap.", "Counting from the valence-band top, the study from r²SCAN's energies, in the same gap, has (+2/+1) at 0.32 eV; (+1/0) at 1.67 eV.", "At a charge of +1, with one unpaired electron and 83% of the atoms' spin on one Cr, it has 5 N at 1.65 to 1.98 Å, where Ti had 5 N at 1.82 to 2.05 Å. At a charge of 0, with two unpaired electrons and 86% of the atoms' spin on one Cr, it has 5 N at 1.77 to 2.01 Å, where Ti had 5 N at 1.82 to 2.05 Å.", "Where Cr has a partly filled d or f shell, its levels are less sure, since its structures and spins come from semilocal functionals, and a hybrid too can misplace such a shell. No run was made at a negative charge, since the search stops where PBEsol shows no level of the defect's own for more electrons, so such a state isn't ruled out."]}, "run_times": {"this_property": ["Our DFT code, r²SCAN single point (8 atoms, 72 k-points): 4 s on 4 vCPUs (AMD EPYC).", "Our DFT code, HSE06 single point with band energies (8 atoms, 128 k-points, bands at 4 k-points): 36 s on 16 vCPUs (Intel Xeon).", "Our DFT code, r²SCAN single point with band energies (8 atoms, 216 k-points, bands at 4 k-points): 6 s on 4 vCPUs (Intel Xeon 6975P-C).", "Our DFT code, r²SCAN DFPT Γ-point phonons, permittivity and Born charges with their ground state (8 atoms, 192 k-points, further k-points of its own for the field's response): 53 s on 4 vCPUs (Intel Xeon 6975P-C).", "pydefect, finite-size charge corrections, 12 runs: 2 to 4 s each on 4 vCPUs, summing to 32 s.", "Its runs, timed or not, include those on the perfect crystal, and the semilocal search for the defect's structures."]}}